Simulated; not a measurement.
{"formula": "La2NiGaSe5", "space_group": "Cmc2_1", "property": "Bader charges", "method": {"name": "r²SCAN, with Bader's analysis of the density", "program": "our DFT code", "known_error": "In our tests on over 100 crystals, our DFT code's and VASP's mean charges of an element differed by 0.01 e in the median, and by about 0.3 e at most, in perchlorates, where our DFT code's match a calculation with all the electrons."}, "notes": ["Sites are numbered by element in the order of the structure's list, and are given only where an element's atoms differ by 0.05 e or more.", "A Bader charge is not an oxidation state: in a salt it's usually smaller, and in an alloy it also counts how the atoms share the space.", "Our own script averages the atoms' charges, and gives any maximum of the density on a bond between two like atoms of a non-metal or metalloid to those atoms.", "The remaining notes are on the crystal's structure and ground state.", "r²SCAN can choose the wrong magnetic order, or give one to a crystal that really has none."], "caution": "The crystal's structure or ground state is in some doubt; see the notes after the results.", "structure": {"cell": {"a": 4.137, "b": 18.22, "c": 11.831}, "sites": [["La", "4a", 0, 0.1089, 0], ["La", "4a", 0, 0.1352, 0.3764], ["Ni", "4a", 0, 0.2669, 0.536], ["Ga", "4a", 0, 0.4247, 0.2327], ["Se", "4a", 0, 0.0499, 0.6249], ["Se", "4a", 0, 0.3102, 0.3392], ["Se", "4a", 0, 0.294, 0.028], ["Se", "4a", 0, 0.3602, 0.6789], ["Se", "4a", 0, 0.5039, 0.3988]], "relaxed_in": "r²SCAN", "starting_structure": "a calculated one from the Alexandria database"}, "values": {"mean_charges_e": {"La": 1.8, "Ni": 0.28, "Ga": 1.07, "Se": -0.99}, "charges_of_unlike_sites_e": {"Se1": -0.86, "Se2": -0.95, "Se3": -0.92, "Se4": -1.13, "Se5": -1.09}, "mean_basin_volumes_Å3": {"La": 21.6, "Ni": 13.5, "Ga": 14.2, "Se": 30.4}}, "ground_state": {"method": "r²SCAN", "program": "our DFT code", "energy_above_hull_meV_per_atom": 90, "magnetic_order": "antiferromagnetic"}, "notes_on_the_results": {"notes": ["The remaining notes are on the crystal's structure and ground state.", "Calculated moments can open a gap as narrow as this crystal's in one that is really a metal, as r²SCAN's do in TaSe₂, though a real gap may also be wider."]}, "run_times": {"this_property": ["Our DFT code, r²SCAN single point with Bader charges (36 atoms, 120 k-points, spin-polarised): 10 min on 16 vCPUs (AMD EPYC)."]}}